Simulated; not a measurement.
{"formula": "Ca(OH)2", "space_group": "P-3m1", "property": "lattice thermal conductivity", "of": {"temperature_K": 600}, "method": {"name": "the phonons' Boltzmann equation by relaxation times, with three-phonon and isotope scattering, and wave-like tunnelling between branches, on forces from r²SCAN+rVV10", "program": "The DFT code and phono3py 4.13, with our own scripts for the force constants", "known_error": "In our tests near 300 K, some in PBEsol, crystals that were too anharmonic for this method or had imaginary modes came out at 0.3 to 4 times the measured value."}, "notes": ["Hydrogen's zero-point motion is large, and its effect on the force constants is left out.", "The remaining notes are on the crystal's structure and ground state.", "The gap in r²SCAN+rVV10 is typically 20 to 30% too narrow, by our tests."], "caution": "Some of these results are doubtful; see the notes after them.", "values": {"conductivity_W_per_m_K": null}, "structure": {"cell": {"a": 3.568, "c": 4.761}, "sites": [["Ca", "1a", 0, 0, 0], ["O", "2d", "1/3", "2/3", 0.2403], ["H", "2d", "1/3", "2/3", 0.4426]], "relaxed_in": "r²SCAN+rVV10", "starting_structure": "a measured one from the Crystallography Open Database"}, "measured": ["The measured thermal conductivity of the lattice is 1.94 W/(m K), along c, a value that depended on the crystal's thickness, at 298 K, from the diffusivity by laser flash (Breuer et al., 2020).", "The measured thermal conductivity of the lattice is 16.1 W/(m K), in the basal plane, at 298 K, from the diffusivity by laser flash, on a single crystal (Breuer et al., 2020).", "Defects scatter too, so a real sample's value tends to lie below a perfect crystal's."], "ground_state": {"method": "r²SCAN+rVV10", "program": "dft", "energy_above_hull_meV_per_atom": 0, "magnetic_order": "none"}, "notes_on_the_results": {"notes": ["The conductivity isn't settled, since the fitted force constants give imaginary phonons, among them one of 17i cm⁻¹ at K (in the Brillouin zone of P-3m1), with 54% of its kinetic energy on H and 44% on Ca, so the crystal may be unstable at 0 K in this method, though the error from the fit or the k-points can be as large in a soft mode.", "With the imaginary modes simply left out, phono3py gives 2.5 W/(m K) at 600 K, as a mean over directions, with principal values from 1.1 to 3.2. That is by relaxation times and tunnelling, and without four-phonon scattering. It may be far off, and counts as no value. In our test in DFT, five real crystals with modes of up to 110i cm⁻¹ came out at 0.3 to 1.9 times their measured conductivities.", "Its harmonic spectrum, by frozen waves, leaves it unsettled whether any mode is imaginary. The lowest came out at 56i cm⁻¹ at K."]}, "run_times": {"this_property": ["Drawing of randomly displaced supercells: 1 s on 4 vCPUs (Intel Xeon).", "r²SCAN+rVV10 single point, 116 runs: from 5 s (20 atoms, 2×2×2 k-mesh) to 13 s (30 atoms, 20 k-points) on 4 vCPUs (AMD EPYC), summing to 15 min.", "r²SCAN+rVV10 single point, 2 runs (30 atoms, 3×3×3 k-mesh): 6 to 7 s each on 16 vCPUs (AMD EPYC).", "r²SCAN DFPT permittivity and Born charges with their ground state (5 atoms, 240 k-points, further k-points of its own for the field's response): 6 s on 4 vCPUs (AMD EPYC).", "phono3py, harmonic phonons, after a fit of force constants to given forces (5 atoms, 2,475 q-points): 10 s on 16 vCPUs (AMD EPYC).", "phono3py, phonon Boltzmann transport by relaxation times with three-phonon scattering, after a fit of force constants to given forces (5 atoms, 2,475 q-points): 1.7 min on 16 vCPUs (AMD EPYC).", "Together these used 93 vCPU-minutes."]}}